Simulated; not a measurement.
{"formula": "Sc3ZrB8", "space_group": "P6/mmm", "property": "optical response and colour of a metal", "method": {"name": "r²SCAN", "program": "dft", "known_error": "In our tests on 21 metals, its reflectance near 633 nm missed the measured one by 4 percentage points in the median, but by 19 to 28 in copper, TiN and AuAl₂, and in an earlier test by 38 in VN."}, "notes": ["The spectrum is that of independent particles, without local fields or spin–orbit coupling. The free electrons' damping isn't calculated, but taken as 0.1 eV. The transitions between bands are smeared by 0.1 eV, and their lifetimes, which would smooth peaks and dips, are left out.", "A reflectance is a flat surface's at normal incidence, and the colour is that of its mirror reflection in daylight. They and ε are means over polarisations. The film is free-standing and has that mean ε, and the sunlight is AM1.5G. The sphere is far smaller than the wavelength, and a value for a range is a mean over photon energy.", "The lowest plasmon is taken as the first energy at which ε₁ rises through zero with an ε₂ under 2, or under 5 if that zero is sharp. The strongest peak of energy loss can lie far higher."], "values": {"unscreened_plasma_energy_of_free_electrons_eV": 4.62, "least_unscreened_plasma_energy_over_polarisations_eV": 3.87, "polarisation_of_plasmon_and_onset": "across c", "lowest_plasmon_eV": 1.5, "interband_onset_eV": null, "width_of_clear_window_above_plasmon_eV": 0.0, "reflectance_percent": {"450 nm": 43, "550 nm": 41, "633 nm": 34, "650 nm": 32}, "permittivity_at_633_nm": {"ε1": 8.9, "ε2": 7.8}, "interband_ε2": {"0.5 eV": 29, "0.75 eV": 34, "1 eV": 14, "1.25 eV": 6.7, "1.5 eV": 3.4, "2 eV": 8.2, "3 eV": 13, "5 eV": 7.7}, "colour_CIELAB": {"L*": 69, "a*": -4, "b*": -4, "C*": 6}, "sunlight_absorbed_by_an_opaque_piece_percent": 50, "daylight_through_a_10_nm_film_percent": 36, "width_of_hyperbolic_range_eV": 0.0, "absorption_of_a_small_sphere_in_water_um2_per_um3": {"400 to 700 nm": 12, "700 to 1350 nm": 13}, "mean_interband_ε2_from_800_to_2500_nm": 16}, "structure": {"cell": {"a": 3.145, "c": 14.168}, "sites": [["Sc", "1a", 0, 0, 0], ["Sc", "2e", 0, 0, 0.2491], ["Zr", "1b", 0, 0, 0.5], ["B", "4h", "1/3", "2/3", 0.1245], ["B", "4h", "1/3", "2/3", 0.3734]], "relaxed_in": "r²SCAN", "starting_structure": "a calculated one, made by putting other elements into a structure from the Materials Project or the Crystallography Open Database and relaxing it with the learned potential PET-OMat"}, "ground_state": {"method": "r²SCAN", "program": "dft", "energy_above_hull_meV_per_atom": 4, "magnetic_order": "none"}, "notes_on_the_results": {"notes": ["The free electrons' plasma energy is 4.62 eV (5.0 across c and 3.9 along c). The plasmon is given for light polarised across c, where the crystal conducts best. With the transitions between bands, the lowest plasmon lies at 1.50 eV, where that polarisation's ε₁ rises through zero and ε₂, with the free electrons' part, is 4.8. With such a loss a zero counts only if its width is under a fifth of its energy, and this one's width is 0.26 eV, which depends on the assumed damping. By axis, the lowest plasmons are: 1.50 eV across c and 1.60 eV (a zero at 0.65 eV is too damped) along c.", "Up to 8 eV, the mean ε₂ of the transitions between bands has a local peak of 14 at 2.9 eV. For light polarised across c, the ε₂ of the transitions between bands is already over 1 at 0.3 eV, the lowest energy that is looked at, so no onset is given. It is over 1 at the plasmon, so no clear window, in which it would stay under 1, opens there.", "At 633 nm, by axis, ε is 8.8 + 11i across c and 9.1 + 2.1i along c. Depending on the polarisation, it reflects 38% across c and 26% along c, a contrast of 12 points.", "Between 0.5 and 5 eV, a small sphere of it in water absorbs with its most prominent peak at 1.48 eV, where its cross-section for each volume is 36 μm² per μm³ and ε is −3.8 + 2.7i for the polarisation that absorbs most. By 5 eV that cross-section has risen further, to 43. The sphere's plasmon needs ε₁ near −3.5 and a small ε₂.", "From 7.74 eV to 7.97 eV, ε₁ is negative for one polarisation and positive for another, and that is the widest of several such stretches. But to count as hyperbolic it has to be larger in size than ε₂ in both, and no such range is 0.05 eV wide. Within that stretch it comes nearest at 7.88 eV, where ε is 1.9 + 6.6i across c and −0.42 + 7.4i along c."]}, "run_times": {"this_property": ["r²SCAN single point with independent-particle optics (12 atoms, 588 k-points, 62 empty bands, k·p interpolation between the k-points): 18 min on 4 vCPUs (AMD EPYC)."]}}